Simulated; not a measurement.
{"material": "amorphous SiO₂/largely crystalline HfO₂ with an oxide layer of 50% Mg and 50% Sm", "family": "dipole layers between amorphous silica and largely crystalline hafnia", "design": {"dopant": "Mg", "codopant": "Sm", "share": 50}, "added_cations_1e14_per_cm2": {"Mg": 3.63, "Sm": 3.63}, "method": "Learned potentials made this structure. NEP89 quenched the two films, and PET-MAD relaxed them, and then, with every mass set to 25 u, melted the middle of the stack at 5000 K, held it at 3200 K for 4.5 ps, cooled it to 1400 K in 9 ps and then to 100 K, and relaxed it. r²SCAN in our DFT code at 500 eV (PAW, Γ point, dipole correction) then relaxed it for up to 12 steps, towards 0.12 eV/Å. Atoms tagged 0 stayed where the potentials put them, and those tagged 2 moved as one body. The undoped stacks' and crystalline oxides' values were calculated beforehand in our DFT code, with the same PAW files. A threshold shift is the vacuum step of a blank, which is the same stack with a layer of HfO₂, less this stack's. The learned potential is poor for open 4f shells, so it melted Y in place of Sm, and only the DFT relaxation tells the two apart. There Sm is trivalent, with its 4f electrons held in the core, so their levels are left out of the gap.", "check_against_measurements": "This method missed its check: for six elements, differences between mean shifts were 0.32 V off, where 0.25 was allowed and predicting no change gives 0.44. That supports a large change's direction, and not its size. The other quantities are unchecked. No measured shift was compared for Sm.", "limits": "There is no silicon channel, gate metal or fixed charge, and the layer was put at the interface by hand. The potentials have no explicit long-range electrostatics. PET-MAD's energies favour large dipoles more than r²SCAN's do, so it probably exaggerates differences between layers. The slab's free faces can set its gap. The melt's height is fixed by an assumed volume for each oxide, which the added thickness mostly repeats.", "note": "This is one small glass. Its step scatters from glass to glass by 0.6 to 1.2 V, depending on the layer, so only the mean of many is a prediction. A state's shares are as our DFT code divides it among the atoms, and another division would give other shares.", "caution": "Some of these results are doubtful; see the notes after them.", "zero_of_the_shifts": "The blank only adds HfO₂ to HfO₂, which should shift nothing, yet its vacuum step lies 0.26 ± 0.05 V from that of the stack with no layer, for an unknown cause. So the zero of these shifts is unsure by about that much, and those from the blank were mostly more negative than the measured ones.", "threshold_shift_of_all_cells_V": {"mean": -0.436, "standard_error": 0.072, "cells": 128, "mean_from_the_stack_with_no_layer": -0.172}, "r2SCAN": {"vacuum_step_hafnia_less_silica_eV": -1.148, "slab_gap_eV": 4.278, "highest_filled_state_shares": {"O": 0.94, "Si": 0.0, "Hf": 0.04, "Mg": 0.0, "Sm": 0.01}, "lowest_empty_state_shares": {"O": 0.44, "Si": 0.0, "Hf": 0.55, "Mg": 0.0, "Sm": 0.01}, "threshold_shift_V": 0.374, "largest_force_left_eV_per_angstrom": 0.093, "dopants": {"Mg": {"effective_coordination_number": 4.03, "oxygen_bond_angstrom": 2.012, "share_of_its_oxygens_on_Si": 0.31, "share_of_its_oxygens_on_Hf": 0.88}, "Sm": {"effective_coordination_number": 5.42, "oxygen_bond_angstrom": 2.329, "share_of_its_oxygens_on_Si": 0.38, "share_of_its_oxygens_on_Hf": 0.76}}, "Si_O_Si_bridges": 41, "oxygens_on_one_Si": 14, "O_O_bonds": 0}, "structure_from_the_learned_potentials": {"cell_angstrom": [10.5, 10.5, 29.0], "elements": "O O O O O O Si O O O O Si O Si O O O O O O Si Si O O O Si O O Si Si O O Si O O O Si Si O O O Si O Si O Si O O O O O Si Si Si O O Si Si O Si O Si O Si O O O Si O O O Si O O O Hf O O O Hf Hf Hf O O O Hf Hf O O O O O O O O O O O Hf O O Hf O Hf O Hf O O Hf Hf O O Hf O O Hf Hf Hf O O O O O Hf Hf Hf O O O O O O Hf O O O Hf Hf O O Hf Hf O O O Mg Mg O O Mg O Sm O O Mg O O O Sm Sm O Sm", "tags": "100011010110110101000100011010111101001101001011100110001101101100100010121122221211212212122221111112212112212121122112222121111212211211122212111111111111111111", "positions_angstrom": [[2.008, 5.622, 12.813], [0.661, 9.747, 8.364], [6.392, 0.08, 6.099], [7.056, 6.276, 7.989], [9.177, 2.355, 14.808], [6.618, 4.465, 10.001], [3.548, 4.322, 8.611], [10.027, 2.754, 11.915], [1.014, 5.761, 5.741], [0.94, 1.511, 9.965], [7.209, 1.37, 12.529], [2.032, 4.522, 6.04], [3.139, 7.438, 11.369], [6.313, 8.886, 10.018], [0.21, 8.219, 6.246], [8.893, 2.198, 9.687], [8.786, 9.761, 7.089], [3.728, 5.458, 9.753], [6.623, 9.384, 8.513], [3.448, 2.837, 9.258], [7.683, 5.137, 8.92], [5.921, 9.261, 16.248], [4.848, 4.446, 7.641], [6.923, 8.059, 6.163], [3.56, 4.6, 5.388], [10.401, 5.663, 9.582], [5.377, 6.0, 11.809], [0.083, 6.417, 8.152], [1.457, 0.011, 9.577], [8.781, 2.547, 8.113], [7.485, 8.166, 10.92], [1.848, 3.471, 14.215], [0.425, 9.395, 12.326], [7.258, 10.192, 16.172], [0.452, 0.403, 5.986], [7.244, 4.384, 12.705], [10.4, 6.648, 6.542], [6.131, 1.59, 6.666], [0.335, 4.087, 9.747], [9.313, 9.361, 12.305], [1.228, 3.154, 5.591], [10.351, 2.647, 10.346], [7.602, 1.926, 7.226], [0.953, 1.858, 6.552], [0.782, 6.514, 10.6], [5.069, 4.354, 6.035], [8.818, 5.76, 9.919], [5.157, 7.758, 9.826], [4.692, 0.554, 13.033], [2.431, 1.623, 7.161], [10.278, 2.245, 7.606], [1.458, 10.267, 14.942], [6.076, 0.18, 12.383], [3.51, 1.493, 8.354], [5.62, 2.829, 5.714], [5.017, 1.381, 7.82], [7.96, 8.45, 12.477], [6.04, 4.465, 11.56], [8.871, 6.285, 6.056], [4.352, 6.656, 10.666], [0.261, 0.238, 16.012], [7.275, 6.494, 6.397], [8.113, 7.215, 13.524], [1.708, 6.851, 11.866], [2.263, 4.556, 7.652], [8.531, 4.134, 7.981], [5.881, 10.225, 10.818], [10.399, 9.663, 6.918], [6.222, 5.468, 5.642], [3.064, 0.186, 9.163], [1.163, 9.664, 10.91], [7.186, 9.444, 6.978], [9.287, 6.732, 17.786], [4.013, 10.218, 23.6], [4.009, 7.053, 19.86], [9.296, 7.976, 19.465], [9.25, 2.571, 21.598], [7.509, 7.778, 23.554], [7.515, 10.22, 23.602], [5.76, 3.819, 23.182], [5.751, 2.409, 19.438], [7.512, 1.16, 22.077], [7.183, 3.701, 18.936], [0.914, 7.93, 12.77], [4.011, 2.525, 23.549], [2.04, 5.365, 14.775], [4.016, 6.405, 22.076], [9.262, 0.041, 21.788], [2.316, 9.547, 18.201], [4.01, 4.968, 23.608], [0.554, 1.532, 19.819], [2.256, 2.565, 21.597], [0.516, 4.965, 23.612], [9.257, 7.819, 21.597], [5.764, 0.042, 21.785], [2.007, 4.512, 19.117], [1.925, 8.793, 15.2], [6.8, 9.399, 13.111], [2.121, 7.988, 19.484], [4.475, 10.009, 16.195], [7.46, 1.277, 19.95], [5.765, 9.07, 23.174], [5.758, 2.568, 21.594], [7.536, 10.448, 18.368], [7.51, 4.97, 23.612], [0.6, 5.524, 17.831], [4.197, 3.158, 18.24], [0.506, 2.523, 23.553], [9.259, 3.82, 23.187], [7.791, 5.306, 17.894], [5.764, 5.289, 21.792], [3.949, 1.456, 20.037], [7.512, 6.408, 22.082], [9.672, 4.153, 18.096], [2.497, 1.029, 15.157], [2.266, 9.067, 23.175], [0.516, 6.402, 22.08], [2.341, 2.621, 19.451], [5.847, 7.941, 15.387], [2.272, 7.814, 21.59], [7.505, 2.526, 23.555], [4.019, 7.776, 23.548], [9.264, 5.293, 21.8], [5.964, 7.58, 19.431], [4.012, 1.156, 22.075], [8.426, 2.755, 13.041], [9.3, 9.37, 17.982], [7.649, 6.465, 19.868], [5.852, 6.08, 18.041], [0.521, 7.773, 23.547], [2.316, 6.952, 17.696], [2.264, 5.287, 21.79], [9.263, 9.071, 23.18], [9.11, 1.305, 17.811], [0.525, 6.65, 19.785], [0.514, 10.214, 23.605], [0.471, 0.106, 18.293], [4.018, 1.45, 16.769], [7.594, 5.475, 15.874], [2.26, 0.039, 21.786], [0.511, 1.155, 22.079], [2.262, 3.818, 23.182], [0.452, 9.208, 19.832], [5.765, 7.817, 21.59], [1.989, 1.681, 17.65], [3.07, 8.579, 16.641], [9.038, 2.647, 19.352], [0.309, 5.986, 15.648], [1.876, 4.355, 16.651], [9.073, 6.624, 15.178], [4.634, 2.642, 15.437], [3.813, 5.232, 17.625], [4.911, 3.443, 12.002], [5.803, 1.113, 17.921], [8.84, 0.748, 15.867], [0.869, 0.002, 13.424], [7.518, 9.011, 19.808], [5.986, 8.869, 17.874], [6.05, 6.115, 14.437], [0.795, 2.587, 15.837], [3.948, 5.737, 15.366], [3.722, 2.365, 13.499]]}, "structure_after_r2SCAN": {"cell_angstrom": [10.5, 10.5, 29.0], "elements": "O O O O O O Si O O O O Si O Si O O O O O O Si Si O O O Si O O Si Si O O Si O O O Si Si O O O Si O Si O Si O O O O O Si Si Si O O Si Si O Si O Si O Si O O O Si O O O Si O O O Hf O O O Hf Hf Hf O O O Hf Hf O O O O O O O O O O O Hf O O Hf O Hf O Hf O O Hf Hf O O Hf O O Hf Hf Hf O O O O O Hf Hf Hf O O O O O O Hf O O O Hf Hf O O Hf Hf O O O Mg Mg O O Mg O Sm O O Mg O O O Sm Sm O Sm", "tags": "100011010110110101000100011010111101001101001011100110001101101100100010121122221211212212122221111112212112212121122112222121111212211211122212111111111111111111", "positions_angstrom": [[2.148, 5.58, 12.692], [0.661, 9.747, 8.364], [6.392, 0.08, 6.099], [7.056, 6.276, 7.989], [9.085, 2.253, 14.708], [6.606, 4.446, 9.938], [3.548, 4.322, 8.611], [10.016, 2.729, 11.902], [1.014, 5.761, 5.741], [0.937, 1.488, 9.976], [7.152, 1.34, 12.434], [2.032, 4.522, 6.04], [3.154, 7.485, 11.302], [6.326, 8.853, 10.0], [0.21, 8.219, 6.246], [8.888, 2.176, 9.678], [8.786, 9.761, 7.089], [3.702, 5.461, 9.739], [6.623, 9.384, 8.513], [3.448, 2.837, 9.258], [7.683, 5.137, 8.92], [5.972, 9.221, 16.14], [4.848, 4.446, 7.641], [6.923, 8.059, 6.163], [3.56, 4.6, 5.388], [10.399, 5.645, 9.572], [5.369, 5.967, 11.76], [0.083, 6.417, 8.152], [1.464, -0.004, 9.569], [8.781, 2.547, 8.113], [7.528, 8.173, 10.889], [1.7, 3.451, 14.126], [0.464, 9.355, 12.288], [7.368, 10.044, 16.033], [0.452, 0.403, 5.986], [7.212, 4.348, 12.632], [10.4, 6.648, 6.542], [6.131, 1.59, 6.666], [0.325, 4.067, 9.734], [9.35, 9.383, 12.312], [1.228, 3.154, 5.591], [10.343, 2.628, 10.335], [7.602, 1.926, 7.226], [0.953, 1.858, 6.552], [0.796, 6.492, 10.576], [5.069, 4.354, 6.035], [8.818, 5.747, 9.924], [5.206, 7.699, 9.78], [4.651, 0.465, 12.999], [2.431, 1.623, 7.161], [10.278, 2.245, 7.606], [1.573, 10.254, 14.831], [6.041, 0.127, 12.349], [3.51, 1.493, 8.354], [5.62, 2.829, 5.714], [5.017, 1.381, 7.82], [8.0, 8.46, 12.445], [6.025, 4.435, 11.475], [8.871, 6.285, 6.056], [4.352, 6.653, 10.632], [0.345, 0.142, 15.884], [7.275, 6.494, 6.397], [8.182, 7.22, 13.47], [1.754, 6.833, 11.814], [2.263, 4.556, 7.652], [8.531, 4.134, 7.981], [5.834, 10.163, 10.797], [10.399, 9.663, 6.918], [6.222, 5.468, 5.642], [3.064, 0.186, 9.163], [1.178, 9.599, 10.864], [7.186, 9.444, 6.978], [9.394, 6.666, 17.642], [4.148, 10.157, 23.436], [4.136, 6.949, 19.66], [9.411, 7.919, 19.314], [9.384, 2.511, 21.435], [7.644, 7.717, 23.391], [7.65, 10.16, 23.439], [5.895, 3.758, 23.019], [5.876, 2.337, 19.267], [7.647, 1.1, 21.914], [7.314, 3.644, 18.794], [0.919, 7.874, 12.733], [4.145, 2.464, 23.386], [2.064, 5.31, 14.664], [4.15, 6.344, 21.913], [9.397, -0.02, 21.625], [2.448, 9.497, 18.043], [4.144, 4.908, 23.444], [0.663, 1.461, 19.681], [2.39, 2.504, 21.434], [0.65, 4.904, 23.449], [9.392, 7.758, 21.433], [5.899, -0.019, 21.622], [2.074, 4.434, 19.004], [2.071, 8.782, 15.036], [6.816, 9.377, 13.08], [2.247, 7.949, 19.326], [4.575, 10.037, 16.033], [7.587, 1.21, 19.785], [5.9, 9.01, 23.011], [5.893, 2.508, 21.431], [7.647, 10.391, 18.209], [7.645, 4.909, 23.448], [0.718, 5.492, 17.716], [4.29, 3.094, 18.13], [0.64, 2.462, 23.389], [9.394, 3.759, 23.023], [7.927, 5.224, 17.736], [5.899, 5.229, 21.629], [4.091, 1.367, 19.879], [7.647, 6.348, 21.919], [9.831, 4.034, 17.843], [2.568, 1.025, 15.089], [2.401, 9.006, 23.012], [0.651, 6.342, 21.916], [2.466, 2.552, 19.312], [5.793, 7.864, 15.358], [2.406, 7.753, 21.427], [7.64, 2.466, 23.392], [4.154, 7.715, 23.384], [9.398, 5.232, 21.636], [6.099, 7.53, 19.274], [4.147, 1.095, 21.911], [8.375, 2.7, 12.967], [9.416, 9.31, 17.837], [7.79, 6.41, 19.727], [6.06, 6.082, 17.857], [0.655, 7.712, 23.383], [2.368, 6.934, 17.543], [2.398, 5.226, 21.626], [9.398, 9.011, 23.016], [9.231, 1.246, 17.626], [0.646, 6.6, 19.64], [0.648, 10.153, 23.442], [0.602, 0.035, 18.151], [4.1, 1.46, 16.595], [7.728, 5.36, 15.734], [2.395, -0.022, 21.623], [0.646, 1.094, 21.916], [2.396, 3.758, 23.019], [0.577, 9.146, 19.679], [5.9, 7.757, 21.427], [2.077, 1.622, 17.54], [3.216, 8.541, 16.465], [9.163, 2.565, 19.186], [0.368, 5.945, 15.537], [1.987, 4.347, 16.539], [9.138, 6.604, 15.102], [4.678, 2.679, 15.272], [3.949, 5.226, 17.517], [4.896, 3.395, 11.816], [5.955, 1.11, 17.713], [8.921, 0.588, 15.69], [0.974, -0.006, 13.319], [7.637, 8.952, 19.642], [5.999, 8.881, 17.78], [6.073, 6.014, 14.298], [0.65, 2.617, 15.872], [3.976, 5.679, 15.219], [3.617, 2.349, 13.318]]}, "notes_on_the_results": {"known_limit": "Where our DFT code holds a lanthanide's 4f shell in the core, it uses pslibrary's PAW files with an added f projector. That projector was set by agreement with VASP, so a repeat in VASP isn't wholly independent. "}, "run_times": ["melt and quench of 2 cells with the learned potential PET-MAD, 64 runs (162 atoms): 2,073 to 5,385 s each on 4 vCPUs (AMD EPYC, Intel Xeon).", "r²SCAN relaxation in our DFT code, 128 runs (162 atoms): 126 to 837 s each on 16 vCPUs (AMD EPYC, Intel Xeon).", "HSE06 single point in our DFT code, 4 runs (162 atoms): 454 to 574 s each on 16 vCPUs (AMD EPYC)."]}